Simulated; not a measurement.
{"formula": "CsH2PO2", "space_group": "Pnma", "property": "band gap under pressure", "method": {"name": "r²SCAN, from cells of slightly less and more volume with the shape and atoms relaxed, at 0 K", "program": "dft", "known_error": "In our tests of r²SCAN on nine mostly stiff crystals without moments, the gap's dE/d ln V was on average 1.0 eV from the measured one and its dE/dP 7 meV per GPa, though a soft crystal's error per GPa can be many times that."}, "notes": ["The remaining notes are on the crystal's structure and ground state.", "The gap in r²SCAN is typically 20 to 30% too narrow, by our tests."], "values": {"gap_slope_with_pressure_meV_per_GPa": 112, "gap_slope_with_log_volume_eV": -1.18, "least_direct_gap_slope_with_log_volume_eV": -1.45, "hydrostatic_bulk_modulus_GPa": 10.6}, "structure": {"cell": {"a": 8.386, "b": 6.719, "c": 7.878}, "sites": [["Cs", "4c", 0.1317, 0.25, 0.1393], ["H", "4c", 0.2456, 0.25, 0.551], ["H", "4c", 0.4833, 0.25, 0.9424], ["P", "4c", 0.1167, 0.25, 0.6693], ["O", "8d", 0.1194, 0.057, 0.766]], "relaxed_in": "r²SCAN", "starting_structure": "a measured one from the Crystallography Open Database"}, "ground_state": {"method": "r²SCAN", "program": "dft", "energy_above_hull_meV_per_atom": 41, "band_gap_eV": 5.78, "magnetic_order": "none"}, "notes_on_the_results": {"notes": ["With 2% less and more volume (steps of 0.02 in ln V), and the shape and atoms relaxed, the pressure changes by +0.23 and −0.20 GPa, which is a bulk modulus of 10.6 GPa. Each 1% of volume changes a by 0.56%, b by −0.01% and c by 0.45%.", "The r²SCAN gap changes by +25 meV when squeezed and by −22 meV when stretched, so dE/d ln V is −1.18 eV and dE/dP is 111.7 meV per GPa.", "The least direct gap changes by +31 meV when squeezed and by −27 meV when stretched, so its dE/d ln V is −1.45 eV and its dE/dP is 137.1 meV per GPa."]}, "run_times": {"this_property": ["r²SCAN relaxation in a fixed cell, 8 runs (24 atoms, 96 k-points): from 11 s (1 step) to 32 s (5 steps) on 16 vCPUs (AMD EPYC), summing to 2.8 min.", "r²SCAN single point with band energies, 3 runs (24 atoms, 24 k-points, bands at 30 k-points): 9 to 10 s each on 16 vCPUs (AMD EPYC), summing to 28 s.", "Together these used 52 vCPU-minutes."]}}